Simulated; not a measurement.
{"formula": "C15H14O2", "space_group": "P-1", "property": "relaxed structure and formation energy", "method": {"name": "r²SCAN+rVV10", "program": "dft", "known_error": "On molecular and organic crystals with hydrogen in our tests, none with a Hubbard U, it put 14 formation energies 0.1 eV per atom below their measured enthalpies, and made volumes 5% too small, on average. Its competing phases and elements may have used any of our builds. Put on one zero, their energies agreed within 0.13 meV per atom in nine of ten, but about one magnetic run in fifty ended in another state."}, "notes": ["The hull is built from a list of measured and predicted phases of these elements, in the same method. Most of those were relaxed by a learned potential and then loosely by DFT, which in a few left the potential's cell as it was.", "The formation energy leaves out zero-point energy, which matters with so much hydrogen.", "The cohesive energy is relative to free atoms, and not to free molecules.", "An organic compound can lie far above the hull and still keep, since its bonds change only over high barriers.", "The groups are judged by their atoms' distances, and leave out bonds to metals.", "A label such as C1 counts that element's sites, in the structure's order.", "The formation energy is relative to graphite, H₂ molecules and O₂ molecules.", "Our list of phases has no other structure of this formula, so none was compared.", "In a crystal of molecules, the gap in r²SCAN+rVV10 was typically 35 to 45% narrower than by G₀W₀ in our tests."], "values": {"formation_energy_eV_per_atom": -0.153, "energy_above_hull_meV_per_atom": 158, "cohesive_energy_eV_per_atom": 5.12, "band_gap_eV": 3.12, "gap_is_direct": false, "least_direct_gap_eV": 3.22, "density_g_per_cm3": 1.34, "volume_Å3_per_atom": 9.03, "magnetic_order": "none", "covalent_groups_of_non_metals_per_formula_unit": {"C15H14O2": 1}, "dimensions_of_bonding": 0, "is_polar": false, "nearest_neighbours_Å": {"C–H": 1.08, "C–O": 1.21, "C–C": 1.38}, "neighbours": {"C1, C3, C5, C9, C12, C13, C14 and C15": "1 H at 1.08 to 1.09 Å and 2 C at 1.38 to 1.40 Å (C–C–C 118 to 122°)", "C2, C7 and C8": "3 C at 1.39 to 1.50 Å", "C4": "2 C at 1.38 and 1.39 Å and 1 O at 1.40 Å", "C6": "2 O at 1.21 and 1.36 Å and 1 C at 1.48 Å", "C10 and C11": "3 H at 1.09 to 1.10 Å and 1 C at 1.50 Å", "H1, H2, H3, H4, H5, H6, H7, H8, H9, H10, H11, H12, H13 and H14": "1 C at 1.08 to 1.10 Å", "O1": "2 C at 1.36 and 1.40 Å (118° apart)", "O2": "1 C at 1.21 Å"}, "lowest_mixture_of_other_formulas": [{"formula": "CH4", "space_group": "I-43m", "share_of_atoms": 0.403, "formation_energy_eV_per_atom": -0.258, "structure_is_from": "the Materials Project"}, {"formula": "C", "share_of_atoms": 0.403}, {"formula": "H2O", "space_group": "R-3", "share_of_atoms": 0.194, "formation_energy_eV_per_atom": -1.067, "structure_is_from": "the Materials Project"}], "energy_above_that_mixture_meV_per_atom": 158}, "structure": {"cell": {"a": 5.948, "b": 7.783, "c": 12.756, "alpha": 89.63, "beta": 76.48, "gamma": 77.54}, "sites": [["C", "2i", 0.0216, 0.3755, 0.3398], ["C", "2i", 0.0443, 0.1137, 0.1122], ["C", "2i", 0.0388, 0.2119, 0.3848], ["C", "2i", 0.0513, 0.1349, 0.7885], ["C", "2i", 0.1162, 0.9463, 0.1488], ["C", "2i", 0.156, 0.6616, 0.3142], ["C", "2i", 0.1725, 0.4829, 0.3553], ["C", "2i", 0.1973, 0.802, 0.8612], ["C", "2i", 0.2034, 0.1561, 0.4465], ["C", "2i", 0.2218, 0.2051, 0.0455], ["C", "2i", 0.2779, 0.6225, 0.9009], ["C", "2i", 0.2893, 0.0542, 0.7607], ["C", "2i", 0.3396, 0.4252, 0.4157], ["C", "2i", 0.3541, 0.2627, 0.4621], ["C", "2i", 0.3599, 0.8874, 0.7977], ["H", "2i", 0.0753, 0.8725, 0.6291], ["H", "2i", 0.1094, 0.5794, 0.7063], ["H", "2i", 0.1911, 0.2259, 0.9646], ["H", "2i", 0.1866, 0.5268, 0.8768], ["H", "2i", 0.2078, 0.3351, 0.0818], ["H", "2i", 0.215, 0.028, 0.4811], ["H", "2i", 0.2401, 0.6252, 0.9893], ["H", "2i", 0.3021, 0.8808, 0.1298], ["H", "2i", 0.4023, 0.1299, 0.0377], ["H", "2i", 0.4173, 0.1207, 0.7125], ["H", "2i", 0.4561, 0.5102, 0.4251], ["H", "2i", 0.468, 0.5731, 0.8696], ["H", "2i", 0.4829, 0.2194, 0.5099], ["H", "2i", 0.4537, 0.1769, 0.2238], ["O", "2i", 0.0107, 0.6932, 0.2449], ["O", "2i", 0.2552, 0.7696, 0.3394]], "relaxed_in": "r²SCAN+rVV10", "before_relaxation": {"source": "a measured one from the Crystallography Open Database", "space_group": "P-1", "cell": {"a": 6.029, "b": 7.851, "c": 13.116, "alpha": 88.59, "beta": 77.02, "gamma": 77.68}, "sites": [["C", "2i", 0.0251, 0.3752, 0.3394], ["C", "2i", 0.0366, 0.1114, 0.1128], ["C", "2i", 0.0461, 0.2116, 0.3833], ["C", "2i", 0.0553, 0.1343, 0.787], ["C", "2i", 0.1075, 0.945, 0.1495], ["C", "2i", 0.1508, 0.6632, 0.3149], ["C", "2i", 0.1695, 0.4838, 0.3562], ["C", "2i", 0.1991, 0.8046, 0.8597], ["C", "2i", 0.2073, 0.1574, 0.4443], ["C", "2i", 0.2122, 0.1999, 0.0445], ["C", "2i", 0.2814, 0.6244, 0.8989], ["C", "2i", 0.2874, 0.0546, 0.7588], ["C", "2i", 0.3327, 0.4282, 0.4162], ["C", "2i", 0.3508, 0.265, 0.4608], ["C", "2i", 0.3575, 0.8888, 0.7957], ["H", "2i", 0.0505, 0.8635, 0.6284], ["H", "2i", 0.0865, 0.5872, 0.7018], ["H", "2i", 0.1807, 0.213, 0.9743], ["H", "2i", 0.199, 0.543, 0.8758], ["H", "2i", 0.201, 0.3151, 0.0748], ["H", "2i", 0.2192, 0.0458, 0.4748], ["H", "2i", 0.2491, 0.6284, 0.9756], ["H", "2i", 0.2665, 0.8865, 0.131], ["H", "2i", 0.3692, 0.1291, 0.04], ["H", "2i", 0.3968, 0.1112, 0.7152], ["H", "2i", 0.4322, 0.5019, 0.4267], ["H", "2i", 0.4493, 0.5853, 0.8709], ["H", "2i", 0.4613, 0.2273, 0.5025], ["H", "2i", 0.4829, 0.1682, 0.2231], ["O", "2i", 0.0075, 0.6931, 0.2467], ["O", "2i", 0.2467, 0.7703, 0.3388]]}}, "measured": ["Measured at 123 K: a = 6.029 Å, b = 7.851 Å, c = 13.116 Å, α = 88.59°, β = 77.02° and γ = 77.68° (Moreno-Fuquen et al., Acta Crystallographica E, 2014; COD 2239050). The relaxed volume is 5.2% smaller. In the measured cell, the relaxed fractional coordinates put every atom but H within 0.09 Å of its measured place, and every H within 0.21 Å. A measured place of H is often rough, above all where it was found with X-rays, which hardly see H and put it too near the atom that it is bonded to."], "notes_on_the_results": {"notes": ["DFT reaches this structure both by itself and after a learned potential has taken the relaxation's first steps. No distortion of lower symmetry was looked for, except any that an order of spins or orbitals brings, so the crystal may be unstable against one.", "Its volume ends 5% smaller than in the measured structure from which it began. The calculation leaves out thermal and zero-point expansion.", "The strongest bonds, judged by their lengths, form separate C₁₅H₁₄O₂ groups, and the shortest contact between those is H–H at 2.09 Å. Between atoms other than H it is C–O at 3.24 Å.", "No moments survive from a start with parallel spins.", "The band gap is indirect, from a point near k = (0.28, 0.52, 0.11) to the zone-boundary point k = (0.5, 0, 0.5). The least direct gap lies at a point near k = (0.46, −0.28, 0.27). Here k is in the reciprocal axes of the conventional cell."]}, "run_times": {"relaxation_and_ground_state": ["The learned potential PET-MAD, first guess at the structure, which DFT may not use (62 atoms): 39 s on 4 vCPUs (AMD EPYC).", "r²SCAN+rVV10 single point, 2 runs (62 atoms, 18 k-points, spin-polarised): 7 to 15 s each on 16 vCPUs.", "r²SCAN+rVV10 relaxation, 5 runs (62 atoms): from 6 s (18 k-points, 2 steps) to 29 s (18 k-points, 14 steps) on 16 vCPUs, summing to 79 s.", "r²SCAN+rVV10 single point with band energies, 3 runs (62 atoms, 18 k-points): from 12 s (bands at 85 k-points) to 27 s (bands at 74 k-points) on 16 vCPUs, summing to 64 s.", "Together these used 47 vCPU-minutes."]}}